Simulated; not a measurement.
{"formula": "RbLiFeBr4", "space_group": "I-4", "property": "refractive index and optical absorption", "method": {"name": "r²SCAN+U+rVV10 by independent particles, moved to HSE06's gap, without excitons, local fields, phonons or spin–orbit coupling", "program": "dft", "known_error": "We have no test on magnets, and in our tests on 54 other crystals with direct gaps over 1.2 eV, it missed the refractive index measured below the gap by 3% on average."}, "notes": ["In a magnet one shift for all transitions is crude, and those within an ion's own shell, which colour many such crystals, are missing.", "The onsets share the error of HSE06's gap. In our tests on 44 magnetic insulators of 3d metals, HSE06 missed the measured gap, mostly an edge of absorption, by 0.7 eV on average, and was usually too wide.", "Coordinates of k are in the reciprocal axes of the conventional cell.", "The remaining notes are on the crystal's structure and ground state.", "In our tests on five chlorides and bromides, the gap in r²SCAN with a U was up to 1.5 eV too narrow.", "r²SCAN+U+rVV10 can choose the wrong magnetic order, or give one to a crystal that really has none."], "caution": "Some of these results are doubtful; see the notes after them.", "values": {"refractive_index_at_long_wavelengths": 1.66, "electronic_permittivity": 2.76, "refractive_index_at_589_nm": 1.69, "refractive_index_at_589_nm_by_polarisation": {"across c": 1.72, "along c": 1.64}, "birefringence_at_long_wavelengths": 0.071, "birefringence_at_589_nm": 0.079, "abbe_number": 32, "onset_of_direct_absorption_at_1_per_μm_eV": 3.94, "onset_above_band_gap_eV": 0.28, "onset_of_direct_absorption_at_10_per_μm_eV": 5.19, "direct_absorption_at_589_nm_per_μm": 0, "efficiency_of_an_ideal_solar_cell_0.5_μm_thick_by_direct_absorption_percent": 0.2}, "structure": {"cell": {"a": 7.389, "c": 8.766}, "sites": [["Rb", "2a", 0, 0, 0], ["Li", "2b", 0, 0, 0.5], ["Fe", "2c", 0, 0.5, 0.25], ["Br", "8g", 0.1682, 0.2398, 0.3586]], "relaxed_in": "r²SCAN+U+rVV10 (U = 2.5 eV on Fe)", "starting_structure": "a calculated one from the Alexandria database"}, "ground_state": {"method": "r²SCAN+U+rVV10", "program": "dft", "energy_above_hull_meV_per_atom": 96, "magnetic_order": "ferromagnetic", "kind_of_order_is_decided_in_this_method": false}, "notes_on_the_results": {"notes": ["Every transition is moved up by 0.86 eV, which makes the least direct gap 3.67 eV, as in HSE06. That is also its band gap, to within 0.02 eV.", "The transition across r²SCAN+U+rVV10's least direct gap, at the zone-boundary point k = (0.5, 0.5, 0.5), is forbidden or nearly so: its Kane energy 2|p|²/m is under 0.01 eV. No transition at that point up to 3.0 eV higher has a mean Kane energy of 1 eV.", "Some polarisation reaches 1 per μm at 3.72 eV, but from 4.16 to 4.64 eV none does, and only at 4.85 eV do they all. By axis, it is first reached at 3.72 eV across c and 4.85 eV along c. In between, the strongest absorption falls back to 0.00 per μm, at 4.38 eV.", "Up to 11 eV, the mean ε₂, smoothed by 0.1 eV, has peaks of 0.14 at 4.0 eV, 0.94 at 5.3 eV, 3.9 at 9.3 eV and 4.0 at 10.1 eV.", "A weaker band lies below the main absorption, and the onset at 1 per μm may be either's.", "The remaining notes are on the crystal's structure and ground state.", "The magnetic order is undecided, since the lowest states are too close to rank with confidence.", "The gap depends on the order: in r²SCAN+U+rVV10 and on the same k-points, another state, with opposed spins and no net moment, has a gap that is 0.08 eV wider."]}, "run_times": {"this_property": ["HSE06 single point with band energies (7 atoms, 3×3×3 k-mesh, bands at 4 k-points, spin-polarised): 28 s on 16 vCPUs (Intel Xeon).", "r²SCAN+U+rVV10 single point with independent-particle optics (7 atoms, 192 k-points, 48-point k-mesh for the optics, 77 bands, k·p interpolation between the k-points, spin-polarised): 2.1 min on 4 vCPUs (Intel Xeon).", "r²SCAN+U+rVV10 single point with independent-particle optics (7 atoms, 192 k-points, 1 k-point for the optics, 23 empty bands, spin-polarised): 1.8 min on 4 vCPUs (Intel Xeon).", "Together these used 23 vCPU-minutes."]}}